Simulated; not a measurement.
{"formula": "C8H15Cl3HgN2", "space_group": "Cc", "property": "band gap under pressure", "method": {"name": "r²SCAN+rVV10, from cells of slightly less and more volume with the shape and atoms relaxed, at 0 K", "program": "dft", "known_error": "In our tests of r²SCAN on nine mostly stiff crystals without moments, the gap's dE/d ln V was on average 1.0 eV from the measured one and its dE/dP 7 meV per GPa, though a soft crystal's error per GPa can be many times that."}, "notes": ["The slopes leave out spin–orbit coupling, which can change them.", "The remaining notes are on the crystal's structure and ground state.", "The gap in r²SCAN+rVV10 is typically 20 to 30% too narrow, by our tests."], "caution": "Some of these results are doubtful; see the notes after them.", "values": {"gap_slope_with_pressure_meV_per_GPa": null, "gap_slope_with_log_volume_eV": null, "least_direct_gap_slope_with_log_volume_eV": null, "hydrostatic_bulk_modulus_GPa": null}, "structure": {"cell": {"a": 17.136, "b": 10.493, "c": 7.277, "beta": 104.73}, "sites": [["N", "4a", 0, 0.1477, 0], ["N", "4a", 0.1088, 0.1974, 0.9182], ["H", "4a", 0.0281, 0.3442, 0.9625], ["H", "4a", 0.0127, 0.0553, 0.503], ["H", "4a", 0.0985, 0.3306, 0.585], ["H", "4a", 0.1546, 0.0094, 0.8989], ["H", "4a", 0.1546, 0.4136, 0.3115], ["H", "4a", 0.1709, 0.367, 0.9194], ["H", "4a", 0.1433, 0.179, 0.5883], ["H", "4a", 0.2411, 0.4255, 0.6453], ["H", "4a", 0.2286, 0.2275, 0.923], ["H", "4a", 0.185, 0.2541, 0.295], ["H", "4a", 0.256, 0.3773, 0.313], ["H", "4a", 0.2767, 0.2705, 0.6266], ["H", "4a", 0.389, 0.2625, 0.4692], ["H", "4a", 0.3902, 0.4296, 0.512], ["H", "4a", 0.4331, 0.3229, 0.7016], ["Hg", "4a", 0.3873, 0.0789, 0.0251], ["C", "4a", 0.0434, 0.2445, 0.9613], ["C", "4a", 0.0382, 0.0353, 0.9791], ["C", "4a", 0.1068, 0.0666, 0.9278], ["C", "4a", 0.1539, 0.2764, 0.6432], ["C", "4a", 0.1704, 0.2718, 0.8587], ["C", "4a", 0.2039, 0.346, 0.3621], ["C", "4a", 0.2242, 0.3328, 0.5775], ["C", "4a", 0.4231, 0.3408, 0.5498], ["Cl", "4a", 0.2858, 0.0449, 0.2888], ["Cl", "4a", 0.3932, 0.3107, 0.0518], ["Cl", "4a", 0.4896, 0.0469, 0.7706]], "relaxed_in": "r²SCAN+rVV10", "starting_structure": "a measured one from the Crystallography Open Database"}, "ground_state": {"method": "r²SCAN+rVV10", "program": "dft", "energy_above_hull_meV_per_atom": 156, "band_gap_eV": 3.6, "band_gap_with_spin_orbit_eV": 3.6, "magnetic_order": "none"}, "notes_on_the_results": {"notes": ["Under pressure the structure rearranges, with atoms moving by up to 0.15 Å, so the numbers that follow may be far off, and don't count as results. With 2% less and more volume (steps of 0.02 in ln V), and the shape and atoms relaxed, the pressure changes by +0.23 and −0.21 GPa, which is a bulk modulus of 10.8 GPa. Each 1% of volume changes a by 0.17%, b by 0.53% and c by 0.33%, and the angles too. The r²SCAN+rVV10 gap changes by −8 meV when squeezed and by +4 meV when stretched, so dE/d ln V is 0.29 eV and dE/dP is −26.7 meV per GPa. The least direct gap changes by −16 meV when squeezed and by +17 meV when stretched, so its dE/d ln V is 0.82 eV and its dE/dP is −75.5 meV per GPa.", "The remaining notes are on the crystal's structure and ground state.", "Its volume ends 5% smaller than in the measured structure from which it began. The calculation leaves out thermal and zero-point expansion."]}, "run_times": {"this_property": ["r²SCAN+rVV10 relaxation in a fixed cell, 9 runs (58 atoms, 60 k-points): from 38 s (1 step) to 2.8 min (10 steps) on 16 vCPUs (Intel Xeon), summing to 18 min.", "r²SCAN+rVV10 single point with band energies, 3 runs (58 atoms, 24 k-points, bands at 24 k-points): 30 to 32 s each on 16 vCPUs (Intel Xeon), summing to 92 s.", "Together these used 5.3 vCPU-hours."]}}